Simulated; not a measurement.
{"formula": "Cs3CeHo2Te6", "space_group": "C2/m", "property": "vacancy", "of": {"defect": "Ce vacancy", "charge": 0}, "method": {"name": "r²SCAN+rVV10 supercell, relaxed in a fixed cell", "program": "our DFT code", "known_error": "In 25 pure metals the vacancy's energy was 0.3 eV from the measured one on average and up to 1.1 eV off, and five vacancies other than O's in compounds with a gap were 0.2 to 1.1 eV too low; no alloy or metallic compound was checked, and of magnetic compounds only two oxides, whose O vacancies were 0.3 and 0.9 eV too high."}, "notes": ["Only the neutral defect was calculated, though in a crystal with a gap a charged one may cost less.", "The values leave out spin–orbit coupling.", "The remaining notes are on the crystal's structure and ground state.", "Ho is calculated as trivalent, with its 4f electrons held in the core, so their moment and levels are left out. Its PAW file is pslibrary's, regenerated with an added f projector that was set by agreement with VASP.", "r²SCAN leaves the 4f electron of trivalent Ce at the Fermi level, which can make an insulator a metal. A partly filled 4f shell has several states in r²SCAN, and a calculation can end in one that is up to 0.1 eV per atom above the lowest.", "The ground state leaves out spin–orbit coupling, which may narrow its gap.", "r²SCAN+rVV10 can choose the wrong magnetic order, or give one to a crystal that really has none."], "caution": "The crystal's structure or ground state is in some doubt; see the notes after the results.", "structure": {"cell": {"a": 7.871, "b": 13.634, "c": 9.232, "beta": 106.52}, "sites": [["Cs", "2a", 0, 0, 0], ["Cs", "4g", 0, 0.3371, 0], ["Ce", "2d", 0, 0.5, 0.5], ["Ho", "4h", 0, 0.1671, 0.5], ["Te", "4i", 0.2196, 0, 0.6911], ["Te", "8j", 0.2364, 0.328, 0.6929]], "relaxed_in": "r²SCAN+rVV10", "starting_structure": "a calculated one from the Alexandria database"}, "values": {"formation_energy_with_its_atom_put_in_its_element_eV": null, "element_as": null, "change_of_net_moment_without_the_4f_moments_of_Ho_muB": null}, "ground_state": {"method": "r²SCAN+rVV10", "program": "our DFT code", "energy_above_hull_meV_per_atom": 4, "magnetic_order_without_the_4f_moments_of_Ho": "antiferromagnetic"}, "notes_on_the_results": {"notes": ["Its energy isn't settled. It changes the moments of atoms over 5.1 Å away by up to 1.1 μB, so the supercell has left the crystal's magnetic state. In a supercell of 72 atoms that repeats every 13.0 Å, the calculation gave 6.18 eV for the vacancy, against fcc Ce (space group Fm-3m). That is after 1.03 eV was taken off, by an estimate, for electrons or holes that crowd the bands. The cell's net moment changed by 0.76 μB. A lone vacancy's energy in this crystal may be very different, so nothing here counts as a value. A learned potential (PET-OMat) gave DFT its first guess. Six further starting structures for DFT had a new bond between two of the vacancy's anions, or one anion moved into the empty site. Those gave no clearly lower form.", "The remaining notes are on the crystal's structure and ground state.", "Beside the open 4f shell of trivalent Ce, the gap in r²SCAN+rVV10 usually opens at the 4f levels, and one of this size was typically a third of HSE06's in our tests."]}, "run_times": {"this_property": ["The learned potential PET-OMat, relaxations of a supercell with a vacancy (71 atoms, 1 defect position): 31 s on 16 vCPUs (Intel Xeon).", "Our DFT code, r²SCAN+rVV10 relaxation in a fixed cell, 11 runs (4 k-points, spin-polarised): from 1.7 min (72 atoms, 4 steps) to 9.9 min (71 atoms, 9 steps) on 16 vCPUs, summing to 64 min.", "Our DFT code, r²SCAN+rVV10 single point, 12 runs (spin-polarised): from 35 s (24 atoms, 24 k-points) to 6.7 min (71 atoms, 8 k-points) on 16 vCPUs, summing to 30 min.", "Together these used 25 vCPU-hours.", "Its runs, timed or not, include those on the perfect crystal, but not any shared ones behind its element's energy."]}}